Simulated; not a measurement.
{"formula": "HgZn2S3", "space_group": "Fdd2", "property": "point defect", "of": {"defect": "S vacancy", "site": ["S", "16b", 0.0161, 0.4207, 0.6224]}, "method": {"name": "r²SCAN supercell at one k-point, searched from several starting structures in PBEsol, corrected for its size, and set against HSE06's band edges", "program": "VASP 6.6.1, with our DFT code for the band edges and the permittivity, and pydefect 0.10.1 for the correction", "known_error": "Seven anion vacancies' levels were 0.6 eV from measured ones on average; formation energies were 0.5 eV off for Schottky and Frenkel pairs, nearly all in halides, and a like calculation of neutral oxygen vacancies was 0.8 eV off."}, "notes": ["Charges from +2 to 0 were calculated, in a supercell of 72 atoms whose images lie 11.1 Å apart. There, at one mean-value k-point, away from Γ, VASP relaxed nine defect structures with PBEsol, and then, with r²SCAN, the best at each charge that the defect held. A relaxation stops, often at its first step in the second functional, once it is predicted to gain under 4 meV more in the first or 8 meV in the second, and that gain is counted. One that runs out of steps may have up to 50 meV left. The size correction (after Kumagai and Oba) uses a static permittivity of 11.5 to 12.2 by axis. Of three sites it is on the one that is lowest at a charge of +2, by 0.22 and 0.28 eV in PBEsol. Its other charges were started only there, and on another site its levels may differ.", "The remaining notes are on the crystal's structure and ground state.", "The gap in r²SCAN is typically 20 to 30% too narrow, by our tests."], "caution": "Some of these results are doubtful; see the notes after them.", "values": {"host_band_gap_eV": 2.11, "stable_charges": [2, 0], "further_charges_may_be_stable": true, "transition_levels": [{"charges": "+2/0", "above_valence_band_eV": 0.85, "below_conduction_band_eV": 1.26}], "formation_energy_with_fermi_level_at_valence_band_top_eV": {"+2": -0.35, "0": 1.34}, "formation_energy_with_fermi_level_in_mid_gap_eV": 1.34, "growth_for_these_energies": {"favours_the_defect": "most", "chemical_potentials_from_elements_at_0_K_eV": {"S": -0.48}, "in_equilibrium_with": ["the phases into which the crystal would decompose, in its place", "elemental Hg", "solid HgS from the Materials Project"]}, "opposite_growth": {"chemical_potentials_from_elements_at_0_K_eV": {"S": 0.0}, "in_equilibrium_with": ["the phases into which the crystal would decompose, in its place", "elemental S"], "adds_to_formation_energy_eV": 0.48}}, "structure": {"cell": {"a": 7.88, "b": 23.652, "c": 11.056}, "sites": [["Hg", "16b", 0.0033, 0.1707, 0], ["Zn", "8a", 0, 0, 0.4993], ["Zn", "8a", 0, 0, 0.9994], ["Zn", "16b", 0.0003, 0.165, 0.4996], ["S", "16b", 0.0012, 0.2584, 0.1338], ["S", "16b", 0.0161, 0.4207, 0.6224], ["S", "16b", 0.0174, 0.0824, 0.617]], "relaxed_in": "r²SCAN", "starting_structure": "a calculated one from the Alexandria database"}, "ground_state": {"method": "r²SCAN", "program": "our DFT code", "energy_above_hull_meV_per_atom": 21, "magnetic_order": "none"}, "notes_on_the_results": {"notes": ["Aligned by the mean electrostatic potential, HSE06's valence-band top lies 0.41 eV below r²SCAN's, and its conduction-band bottom 0.23 eV above r²SCAN's, whose gap is 1.46 eV with the supercell's settings. These values leave out spin–orbit coupling, which hardly changes the ground state's gap. Unless it is said below, a deep level stays put while those edges move, so its depth changes by that edge's shift.", "The level (+2/0) takes more than one electron at once (negative U), and there the charge +1 lies 0.54 eV higher with its electron self-trapped (and its self-interaction taken out).", "At a charge of +2, its 2 nearest Zn (at first 2.32 Å away) move about 0.55 Å outwards, and its 2 nearest Hg (at first 2.55 Å away) move about 0.5 Å outwards. At a charge of 0, its 2 nearest Zn (at first 2.32 Å away) move about 0.35 Å outwards, and its 2 nearest Hg (at first 2.55 Å away) move about 0.85 Å inwards.", "These energies put the crystal 21 meV per atom above its competing phases of other formulas, which is within the functional's error, so it is taken as level with them, which narrows the chemical potentials' range or fixes them.", "No run was made at a negative charge, since the search stops where PBEsol shows no level of the defect's own for more electrons, so such a state isn't ruled out.", "These further numbers aren't settled. The distortion that traps the electron costs 1.12 eV, so that its light would peak at 0.27 eV.", "With the Fermi level at the valence-band top, the formation energy is 1.04 eV at a charge of +1. By these runs that charge is never stable.", "With the Fermi level less than 0.17 eV above the valence-band top its energy is below zero, so it would form until it had pushed the Fermi level back."]}, "run_times": {"this_property": ["Our DFT code, r²SCAN single point (24 atoms, 25 k-points): 24 s on 4 vCPUs (AMD EPYC).", "Our DFT code, HSE06 single point (24 atoms, 32 k-points): 2.3 min on 32 vCPUs (AMD EPYC).", "Our DFT code, r²SCAN single point with band energies (24 atoms, 48 k-points, bands at 4 k-points): 37 s on 4 vCPUs (AMD EPYC).", "Our DFT code, r²SCAN DFPT Γ-point phonons, permittivity and Born charges with their ground state (24 atoms, 48 k-points, further k-points of its own for the field's response): 6.1 min on 16 vCPUs (AMD EPYC).", "pydefect, finite-size charge corrections, 14 runs: 2 to 4 s each on 4 vCPUs, summing to 39 s.", "Its runs, timed or not, include those on the perfect crystal, and any on an element, but not those behind its hull of competing phases."]}}